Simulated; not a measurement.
{"series": "The resistance of grain boundaries in ZrN (rock salt): the misorientation of the (114) twin, on other planes through [1-10]", "what_changes": "the plane's inclination to (114). A member keeps its usual name, which may be another description of the same boundary.", "about": "These values are gathered from the members' own records, and the series may have further members that aren't given here. A pair of members is compared in the methods that have both. The methods disagree on it if two put it in opposite orders, each by more than any stated margin, and it's otherwise too close to tell if one is within that margin. Signs are counted likewise. A percentage is null where the mean size is within the margin. Agreement between methods doesn't show that they're right.", "quantities": [{"quantity": "the specific resistance at 300 K, in fΩ m²", "methods_and_checks": [{"for": ["Σ9 (114)[1-10] symmetric tilt boundary, at 0.0°"], "about": "Landauer transmission from plane-wave DFT, in r²SCAN, PBEsol and LDA, across one flat, ordered boundary that r²SCAN relaxed from potentials' proposals. The resistance leaves out the perfect crystals' ballistic one. We found no usable measurement of the resistance of a boundary or fault in such a compound. On elemental metals' clean boundaries this method missed its lab check, as in earlier studies, since real polycrystals resisted up to several times as much."}, {"for": ["Σ9 (111)/(-1-15)[1-10] asymmetric tilt boundary, at 35.3°", "Σ9 (221)[1-10] symmetric tilt boundary, at 90.0°"], "about": "Landauer transmission from plane-wave DFT, in r²SCAN, PBEsol and LAK (the meta-GGA of Lebeda, Aschebrock and Kümmel), across one flat, ordered boundary that r²SCAN relaxed from potentials' proposals. The resistance leaves out the perfect crystals' ballistic one. We found no usable measurement of the resistance of a boundary or fault in such a compound. On elemental metals' clean boundaries this method missed its lab check, as in earlier studies, since real polycrystals resisted up to several times as much."}], "members": [{"member": "Σ9 (114)[1-10] symmetric tilt boundary, at 0.0°", "note": "In PBEsol and LDA: the program warned of lost moment. In the transmission's longer slab r²SCAN leaves a force of 0.33 eV/Å on a relaxed atom.", "r²SCAN": 3.13, "PBEsol": 2.54, "LDA": 2.47}, {"member": "Σ9 (111)/(-1-15)[1-10] asymmetric tilt boundary, at 35.3°", "note": "In the transmission's longer slab r²SCAN leaves a force of 0.25 eV/Å on a relaxed atom.", "r²SCAN": 1.71, "PBEsol": 1.72, "LAK": 1.69}, {"member": "Σ9 (221)[1-10] symmetric tilt boundary, at 90.0°", "note": "In the transmission's longer slab r²SCAN leaves a force of 0.13 eV/Å on a relaxed atom.", "r²SCAN": 1.75, "PBEsol": 1.64, "LAK": 1.81}], "agreement": {"margin": 0.02, "all methods": {"on_each_member's_sign": {"agree": 3, "disagree": 0}, "on_each_pair's_order": {"agree": 2, "disagree": 1}}, "PBEsol against r²SCAN": {"on_each_member's_sign": {"agree": 3, "disagree": 0}, "on_each_pair's_order": {"agree": 2, "disagree": 1}, "mean_difference": -0.23, "mean_absolute_difference_as_percent_of_the_mean_size": 10.8, "mean_absolute_difference_in_changes_between_members_as_percent_of_their_mean_size": 42.3}, "LAK against r²SCAN": {"on_each_member's_sign": {"agree": 2, "disagree": 0}, "on_each_pair's_order": {"agree": 1, "disagree": 0}, "mean_difference": 0.02, "mean_absolute_difference_as_percent_of_the_mean_size": 2.3, "mean_absolute_difference_in_changes_between_members_as_percent_of_their_mean_size": 200.0}}}]}